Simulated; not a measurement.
{"formula": "Ba2BiSbO6", "space_group": "R-3", "property": "point defect", "of": {"defect": "K on Ba's site"}, "method": {"name": "r²SCAN supercell at one k-point, searched from several starting structures in PBEsol, relaxed in VASP, given its energies by single points in our DFT code, corrected for its size, and set against HSE06's band edges", "program": "VASP 6.6.1 for the supercells' structures, with our DFT code for their energies, our DFT code for the band edges and the permittivity, and pydefect 0.10.1 for the correction", "known_error": "Twenty-four acceptors' levels were 0.26 eV from measured ones on average, and mostly too deep; formation energies were 0.5 eV off for Schottky and Frenkel pairs, nearly all in halides, and a like calculation of neutral oxygen vacancies was 0.8 eV off. All those tests but the oxygen vacancies' had VASP's energies for the supercells, and not our DFT code's. The cells weren't relaxed again in our DFT code, which would usually change the energies only slightly."}, "notes": ["Charges from +1 to −1 were calculated, in a supercell of 60 atoms whose images lie 10.4 Å apart. There, at one mean-value k-point, away from Γ, VASP relaxed eight defect structures with PBEsol, and then, with r²SCAN, the best at each charge that the defect held. A relaxation stops, often at its first step in the second functional, once it is predicted to gain under 4 meV more in the first or 8 meV in the second, and that gain is counted. One that runs out of steps may have up to 50 meV left. The size correction (after Kumagai and Oba) uses a static permittivity of 29 to 35 by axis.", "Only the nearest neighbours are listed, so longer bonds may be left out. In such a compound of Bi, HSE06's gap may be too wide as well as too narrow, and the levels' depths err with it. The edges' error also passes into the formation energies of charged states, and of those with a shallow or localised carrier.", "The remaining notes are on the crystal's structure and ground state.", "With spin–orbit coupling a gap in r²SCAN is usually too narrow, so it needn't be nearer the real one than the gap without."], "values": {"host_band_gap_eV": 2.87, "stable_charges": [0, -1], "transition_levels": [{"charges": "0/-1", "above_valence_band_eV": 0.01, "below_conduction_band_eV": 2.85, "kind": "shallow acceptor"}], "formation_energy_with_fermi_level_at_valence_band_top_eV": {"0": 0.87, "-1": 0.88}, "formation_energy_with_fermi_level_in_mid_gap_eV": -0.55, "growth_for_these_energies": {"favours_the_defect": "most", "chemical_potentials_from_elements_at_0_K_eV": {"K": -2.07, "Ba": -5.25}, "in_equilibrium_with": ["O₂ gas at 1000 K and 1 bar", "solid KBiO₂ from the Materials Project", "solid KSbO₃ from the Materials Project"]}}, "structure": {"cell": {"a": 6.08, "c": 14.73}, "sites": [["Ba", "6c", 0, 0, 0.251], ["Bi", "3a", 0, 0, 0], ["Sb", "3b", 0, 0, 0.5], ["O", "18f", 0.027, 0.4679, 0.2448]], "relaxed_in": "r²SCAN", "starting_structure": "a measured one from the Crystallography Open Database"}, "ground_state": {"method": "r²SCAN", "program": "our DFT code", "energy_above_hull_meV_per_atom": 0, "magnetic_order": "none"}, "notes_on_the_results": {"notes": ["Aligned by the mean electrostatic potential, HSE06's valence-band top lies 0.41 eV below r²SCAN's, and its conduction-band bottom 0.14 eV above r²SCAN's, whose gap is 2.31 eV with the supercell's settings. These values leave out spin–orbit coupling, which narrows the ground state's gap by 0.27 eV. Unless it is said below, a deep level stays put while those edges move, so its depth changes by that edge's shift.", "The formation energies and levels are from single points in our DFT code with r²SCAN, at the same k-point, on the structures that VASP relaxed: the perfect cell's and the defect's at a charge of −1. The elements' energies are our DFT code's too, as the chemical potentials are. The structures, the spins, the orbitals that decide which states count and the band masses are VASP's. So are r²SCAN's own gap and band edges above.", "The level (0/−1) is shallow: no deeper state of its hole was found by a search that began in PBEsol, and a hydrogen-like model with a calculated band mass of 0.77 free-electron masses binds it by roughly 0.011 eV.", "At a charge of −1, it has 12 O at 2.86 to 3.33 Å, where Ba had 12 O at 2.77 to 3.32 Å.", "O₂ is taken as no richer than at 1000 K and 1 bar, and all else is at 0 K. With the Fermi level less than 1.99 eV below the conduction-band bottom its energy is below zero, so it would form until it had pushed the Fermi level back.", "The remaining notes are on the crystal's structure and ground state.", "Without spin–orbit coupling, a wide gap in r²SCAN of an oxide of Bi is typically within about 10% of the measured edge of absorption."]}, "run_times": {"this_property": ["Our DFT code, r²SCAN single point (10 atoms, 4×4×4 k-mesh): 6 s on 4 vCPUs (AMD EPYC).", "Our DFT code, HSE06 single point with band energies (10 atoms, 4×4×4 k-mesh, bands at 2 k-points): 34 s on 16 vCPUs (AMD EPYC).", "Our DFT code, r²SCAN single point with band energies (10 atoms, 5×5×5 k-mesh, bands at 4 k-points): 9 s on 4 vCPUs (AMD EPYC).", "Our DFT code, r²SCAN DFPT Γ-point phonons, permittivity and Born charges with their ground state (10 atoms, 4×4×4 k-mesh, further k-points of its own for the field's response): 26 s on 16 vCPUs (AMD EPYC).", "pydefect, finite-size charge corrections, 10 runs: 2 s each on 4 vCPUs (AMD EPYC), summing to 20 s.", "Our DFT code, r²SCAN single point, 2 runs (60 atoms, 1 k-point): 12 s and 48 s (charged cell) on 4 vCPUs (Intel Xeon).", "Its runs, timed or not, include those on the perfect crystal, and any on an element, but not those behind its hull of competing phases."]}}